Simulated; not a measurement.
{"formula": "Ce(CN2)Cl", "space_group": "P2_1/m", "property": "effective masses", "method": {"name": "r²SCAN without spin–orbit coupling or phonons, as the bare bands' conductivity masses, averaged over each edge's carriers at 300 K", "program": "The DFT code and BoltzTraP2 26.3.1"}, "notes": ["A carrier's mass is the harmonic mean over directions.", "The distance to the next band is the least at one k-point, among the states within 0.1 eV of the edge.", "The masses are averaged over magnetic domains.", "The moments are held in their order, which a real crystal may have lost at 300 K. Another order, even of nearly the same energy, can halve or double a heavy mass.", "Values are capped at 50 mₑ. A heavier mass is only rough, and the interpolation's noise can make it far too light.", "The remaining notes are on the crystal's structure and ground state.", "r²SCAN leaves the 4f electron of trivalent Ce at the Fermi level, which can make an insulator a metal. A partly filled 4f shell has several states in r²SCAN, and a calculation can end in one that is up to 0.1 eV per atom above the lowest.", "r²SCAN can choose the wrong magnetic order, or give one to a crystal that really has none."], "caution": "Some of these results are doubtful; see the notes after them.", "structure": {"cell": {"a": 5.326, "b": 3.968, "c": 7.545, "beta": 100.2}, "sites": [["Ce", "2e", 0.174, 0.25, 0.236], ["C", "2e", 0.348, 0.25, 0.8584], ["N", "2e", 0.1233, 0.25, 0.8813], ["N", "2e", 0.5691, 0.25, 0.84], ["Cl", "2e", 0.7451, 0.25, 0.4582]], "relaxed_in": "r²SCAN", "starting_structure": "a calculated one, made by putting other elements into a structure from the Materials Project or the Crystallography Open Database and relaxing it with the learned potential PET-OMat"}, "values": {"electron_mass_mₑ": "over 50", "electron_masses_by_direction_mₑ": {"at 14° from [10−1]": "over 50", "at 6° from [101]": "over 50", "along b": "over 50"}, "electron_density_of_states_mass_mₑ": 43, "effective_density_of_conduction_states_at_300_K_per_cm3": 7.2e+21, "distance_to_the_next_conduction_band_of_its_spin_eV": 0.0, "hole_mass_mₑ": "over 50", "hole_masses_by_direction_mₑ": {"at 10° from [10−1]": "over 50", "at 22° from the normal to the bc plane": "over 50", "along b": "over 50"}, "hole_density_of_states_mass_mₑ": 43, "effective_density_of_valence_states_at_300_K_per_cm3": 7e+21, "distance_to_the_next_valence_band_of_its_spin_eV": 0.0}, "ground_state": {"method": "r²SCAN", "program": "dft", "energy_above_hull_meV_per_atom": 0, "magnetic_order": "antiferromagnetic"}, "notes_on_the_results": {"notes": ["Electrons: 61 mₑ at 14° from [10−1], 150 at 6° from [101] and 440 along b, with a harmonic mean of 120. Their density-of-states mass, with all bands and valleys, is 43.5 mₑ. At the edge's own wavevector, the next band of its spin lies 0.03 eV higher. Among the states within 0.1 eV of the edge, that vertical distance falls to zero.", "Holes: 240 mₑ at 10° from [10−1], 370 at 22° from the normal to the bc plane and 1200 along b, with a harmonic mean of 390. Their density-of-states mass, with all bands and valleys, is 42.9 mₑ. At the edge's own wavevector, the next band of its spin lies 0.02 eV lower. Among the states within 0.1 eV of the edge, that vertical distance falls to zero.", "The gap of these bands, 1.01 eV, is well under HSE06's, 4.23, so their edges may be other states than the real ones, or have other shapes.", "The conduction band may be cerium's 4f, which r²SCAN misplaces.", "The magnetic cell is twice as large as the crystal's primitive cell. That folds the bands, so the next band can be the same one, brought from another wavevector.", "The interpolation failed our checks on a uniform k-mesh of 192 points, so these masses are from one of 480, with any finer points near the band edges.", "The remaining notes are on the crystal's structure and ground state.", "Beside the open 4f shell of trivalent Ce, the gap in r²SCAN usually opens at the 4f levels, and one of this size was typically a third of HSE06's in our tests."], "on_the_method": {"known_error": "We have no test on magnets or on bands as narrow as its electrons' and holes', whose masses depend strongly on the functional, and whose real carriers often hop as small polarons."}}, "run_times": {"this_property": ["r²SCAN single point with band energies, 11 runs (20 atoms, 126 k-points, spin-polarised): from 27 s (bands at 1 k-point) to 2.0 min (bands at 811 k-points) on 16 vCPUs (Intel Xeon), summing to 12 min.", "BoltzTraP2, band interpolation and Boltzmann transport, 2 runs (20 atoms, 16 bands): 5 s (126 irreducible k-points) and 23 s (1,027 irreducible k-points) on 4 vCPUs (AMD EPYC).", "Together these used 3.3 vCPU-hours."]}}